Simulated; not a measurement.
{"title": "Selective deposition: Hf(NMe₂)₄ [tetrakis(dimethylamido)hafnium] on a layer of the inhibitor AcOH [acetic acid] on bare Mo(110)", "layer": {"each_molecule_binds_by": "AcOH → C₂H₃O* + O* + ½ H₂", "molecules_in_the_full_cell": 6, "molecules_per_nm2": 3.9, "note": "The layer is taken as given here, whether or not it would form and last at a process's temperature."}, "notation": "A star marks what is bound to the surface, and an inhibitor's group is written as its formula in square brackets.", "series": [{"series": "Selective deposition: Hf(NMe₂)₄ [tetrakis(dimethylamido)hafnium] on a layer of AcOH [acetic acid] on each surface", "what_changes": "the surface"}, {"series": "Selective deposition: each precursor on a layer of AcOH [acetic acid] on bare Mo(110)", "what_changes": "the precursor"}, {"series": "Selective deposition: Hf(NMe₂)₄ [tetrakis(dimethylamido)hafnium] on a layer of each inhibitor on bare Mo(110)", "what_changes": "the inhibitor"}], "method": {"slab": "The slab was cut from the bulk crystal, with 4 atomic layers. The lowest 2 are held at the bulk's places. Its pattern was then repeated in a wider cell. Learned potentials proposed the layer's packing. For this record DFT relaxed all but the 44 held atoms of the slab's 130 (Mo₈₈C₁₂H₁₈O₁₂), in a periodic cell of 12.96 by 13.34 Å at 117° (1.54 nm²) that is 30 Å high. Those atoms and that height are the full layer's.", "dft": "Plane-wave PAW DFT, with a cutoff of 540 eV (around which the plane waves fade out), a 2×2 mesh of k-points shifted from Γ by 0.5 and 0.5 of a step, Gaussian smearing of 0.2 eV and a dipole correction. Each gas is one molecule in a box, at the same cutoff. Structures were converged on r²SCAN+rVV10's own forces, to 0.05 eV/Å, or at worst 0.1, unless a doubt says otherwise, by our optimiser, in which a learned potential only chooses the next point. Each energy is then a single point with a search for lower electronic states, magnetic ones included. The values in optB88-vdW and rev-vdW-DF2 are such single points on r²SCAN+rVV10's structures, and not those methods' own minima or saddles.", "search": "The structures were proposed by the potential PET-MAD (PET-MAD-S 1.6, learned from r²SCAN without spin), with D3(BJ) added. For binding, the whole precursor was dropped on the layer from up to 32 starts, and the lowest were briefly annealed with the layer. A reaction's own start counts as bound too, unless the potential's way in to it has a hump that would hinder it. A lower start behind such a hump is noted, or listed as a reaction if it binds by over 1.8 eV. Each search's energies count from the lowest, in DFT, of a few forms of the layer alone, among them any lower one that it had itself made. These reactions were searched, unless a note says otherwise: the sort that is fastest on the clean face and up to two others, at the roomiest places that the layer leaves, and the likeliest of a few sorts of attack on the inhibitor. For each, the precursor was lowered into the layer from up to 32 starts, held with its bonds half made, and annealed. The lowest structures were climbed to saddles, or scanned along those bonds. Where the top was low, the precursor was also drawn back out by stages, to look for a higher point on its way in. DFT then converged the best path's top and its products, but didn't follow the path between them. A saddle has a negative curvature in DFT along the reacting bonds, and may have soft unstable motions besides. Where none was reached, the top is a structure that springs held, without the springs' energy, which can lie above or below the true saddle. Where the way in has a top too, the values are for the one whose free energy at 500 K is estimated to be higher, and each rate takes whichever is higher by its own method and temperature. A second learned potential also annealed some of the best structures, and its structure is used where DFT found that clearly lower. A lower pose or path, or another reaction altogether, may exist.", "warnings": "The optimiser's points go through the program's interface for dynamics, which can warn of a trajectory's energy whenever the search jumps to an unrelated structure. A real change of electronic state at a given structure shows against its single point, and is then listed as a doubt.", "states": "All of these are r²SCAN+rVV10's, unless a key names another method. An atom's number is its place in the cell, and a bonded neighbour is any atom within about 1.3 times the sum of the covalent radii, which at a saddle can be a mere contact. Energies count from the surface before the step, with any arriving gas far away. The dipole is the whole cell's, and is positive where its positive end is on top. The room above a site is the mean distance to the inhibitors' nearest heavy atom from points 1.5, 3 and 4.5 Å above it, each counted up to 6 Å. Positions are those of the precursor and the atoms that hold it, with the vacuum along +z.", "rates": "Rates are by transition-state theory, from each named method's energies on r²SCAN+rVV10's structures, with a value for each temperature. The spread is the range of the methods' logarithms. rev-vdW-DF2 and optB88-vdW are close kin, so their agreement shows little. Gases are ideal, with their translation, rigid rotation, symmetry number and spin. Estimated vibrations come from a rule of ours, which turns a gas's rigid motions into soft vibrations and is fitted to calculated ones, so their prefactors are only typical ones. On 919 calculated states, most of them outside that fit, it misses the free energy's thermal part by 12% on average (about 13-fold in a rate at 280 °C), and by far more with bulky ligands, so it's shifted to match a like calculated state where there is one. For a bulky precursor that is bonded or reacting on an insulator's layer, that shift instead comes from fits of ours to how tightly its structure is held, made on about 4,000 calculated states. With each face left out in turn, they miss those states' thermal part by 5% on average (about threefold in a rate at 250 °C). They're less sure in the most crowded states, and at a top that is no saddle. On a conductor's layer the same fits are used, and are less sure, since they were made on insulators. They're corrected there by half of their mean miss on the clean face, for that precursor or else for others. Every site is taken to cover 0.2 nm², to match the calculated one, to ignore its neighbours and to trap each molecule that strikes it while it's empty. Desorption follows from that by detailed balance. “At once” marks a constant over kT/h, about 10¹³ s⁻¹, where this theory fails and no spread is given. A reaction's rate is how fast an unreacted site is converted for good, if that were its only reaction. A product can fall back until its by-product leaves, or until a further step uses it up, which is assumed to take a second. Only the time that a site spends unreacted is counted, so a rate can exceed that step's. An H atom that splits off an arriving molecule on a metal is assumed not to return. The rate includes the wait for a molecule, so it can't exceed the collisions, and methods that all reach that limit may still differ on the barrier. Tunnelling, other conformers and a weakly bound molecule's free gliding are left out, so the spread isn't the whole error. These are single steps on an ideal face, and not rates of growth."}, "known_errors": ["This method's transition states missed our check against measurements: r²SCAN+rVV10 put 18 of 19, mostly of small molecules on silicon and metals, lower against the gas than experiments do, and was off by 0.38 eV on average (76% of their mean size, or 3.7 decades in a rate at 250 °C), and rev-vdW-DF2 by 0.30 eV (59%). A second check judged r²SCAN+rVV10's mean errors by pass marks that we fixed beforehand. Its measurements are mostly of small molecules, and its desorptions mostly of weakly bound ones, near 200 K. The 55 free-energy barriers to desorption from metals were 22% off, mostly too high, which passes, but is no better than guessing one value for all (rev-vdW-DF2 was 30% off, mostly too low, and misses). Without Au and Ag r²SCAN+rVV10's error is 32%, which would miss. The 31 on bare oxides and graphite were 18% off, which passes (rev-vdW-DF2 was 29% off, and misses). The 20 prefactors of desorption were 1.5 decades off, mostly too high, which only just passes, but is no better than guessing one value for all. The 16 free-energy barriers to a first reaction on metals were 26% off, mostly too low, which misses (rev-vdW-DF2 was 26% off, mostly too low, and misses). The 14 free-energy barriers to a layer's decomposition on metals were 51% off, mostly too high, which misses, and is no better than guessing one value for all (rev-vdW-DF2 was 50% off, and misses). The worst was four times too high, in a perfect layer that left its fragments no free site, and 3 more layers gave no value. The 10 chances that a precursor reacts at a collision were 4.2 decades off, too high in 8, which misses, and is no better than guessing one value for all (rev-vdW-DF2 was 4.0 decades off, too high in 8, and misses). About half of those references are our estimates from the dose that saturates a face, whereas the calculation is for its best site. The 12 chances that H₂ or CH₄ reacts at a collision with a metal were 1.6 decades off, too high in 12, which passes (rev-vdW-DF2 was 1.0 decades off, too high in 10, and passes). The 43 full layers' densities were 27% off, which misses. On metals the outcome was right for 42 of 43 molecules that react on heating, and 18 of 27 that leave whole, which misses. Another 5 of its slowest cases hadn't ended. No rate was checked for a precursor of Mo, Ru or Hf, on a native oxide, or for any precursor on a layer.", "The layer is one packing in a small periodic cell, on an ideal slab, and a missing molecule repeats in every cell. A real layer has a range of gaps, and boundaries and dirt, and can spread aside to make room. A co-reactant can also change it, as by hydrolysing a silane's remaining ligands. So these numbers don't say whether a real film grows. No barrier in a layer has been checked against a measurement.", "Forty cases on layers were searched again, from another seed and with twice the effort. In r²SCAN+rVV10, 76 bound states moved by 0.06 eV on average (5% of the binding), and three were lower by 0.2 to 0.9 eV. 126 reactions' tops moved by 0.15 eV (13% of their mean distance from the gas's level): 12 were lower by 0.2 to 1.3 eV, and 14 higher by 0.2 to 1.0. So the fastest rate at 250 °C moved over a hundredfold on 17 of 75 faces. Both searches share their potentials and their rules for sites, and can miss the same path.", "Outside the rates, energies are electronic ones, extrapolated to no smearing, with no zero-point, thermal or entropy terms and no spin–orbit coupling. They hold for this slab and coverage, and the slab's size wasn't varied for this case.", "These are calculated steps on ideal slabs, and no forecast of whether or where a film grows, even where the methods agree. A rule that we built on such steps called 22 of 50 published cases of selective deposition rightly (44%), where always saying “no selectivity” gets 25."], "on_the_full_layer": {"the_layer_alone": {"room_above_the_roomiest_site_Å": 2.6, "work_function_eV": 3.94, "dipole_e_Å": 0.75}, "binding": {"value": {"quantity": "adsorption energy of the whole precursor, which is negative where it binds", "eV": {"r²SCAN+rVV10": -0.94, "optB88-vdW": -1.08, "rev-vdW-DF2": -0.76}, "agreement": "The slab's 3 methods with dispersion agree on the sign, and span 0.32 eV, or 34% of r²SCAN+rVV10's value."}, "held_by": "no bond or hydrogen bond, going by distances", "shortest_distances_Å": {"its H to an inhibitor's O": 2.42}, "height_of_its_Hf_above_the_undisturbed_layer's_highest_heavy_atom_Å": 2.8, "bader_charge_of_the_bound_molecule_e": 0.03}, "reactions": [{"sort": "scission of one of its C–H bonds", "equation": "Hf(NMe₂)₄ → C₈H₂₃HfN₄* + H*, by C–H scission", "outcome": "DFT converged a saddle, which in the learned potential leads from the whole precursor to the products. On the way in between the inhibitors, the potential found no hump that lay above both its own top of the reaction and a level 1.1 eV under the gas.", "doubts": ["Some of these results are doubtful; see the notes after them."], "values": [{"quantity": "energy of the saddle, from the layer and the gas apart", "eV": {"r²SCAN+rVV10": -0.02, "optB88-vdW": -0.08, "rev-vdW-DF2": 0.29}, "agreement": "The slab's 3 methods with dispersion disagree on the sign, and span 0.37 eV."}, {"quantity": "barrier, from the bound precursor to the saddle", "eV": {"r²SCAN+rVV10": 0.92, "optB88-vdW": 1.0, "rev-vdW-DF2": 1.06}, "agreement": "The slab's 3 methods with dispersion span 0.14 eV, or 15% of r²SCAN+rVV10's value."}, {"quantity": "that top less the same reaction's on the clean face, each from its own reactants apart, in its own cell and at its own best site, which needn't be the same one", "eV": {"r²SCAN+rVV10": 3.23, "optB88-vdW": 2.69, "rev-vdW-DF2": 3.11}, "agreement": "The slab's 3 methods with dispersion agree on the sign, and span 0.54 eV, or 17% of r²SCAN+rVV10's value."}, {"quantity": "reaction energy with all the products on the surface, from the layer and the gas apart", "eV": {"r²SCAN+rVV10": -0.32, "optB88-vdW": -0.5, "rev-vdW-DF2": -0.18}, "agreement": "The slab's 3 methods with dispersion agree on the sign, and span 0.32 eV, or 100% of r²SCAN+rVV10's value."}], "states": [{"state": "the reaction's top", "energy_eV": -0.02, "lengths_Å": {"C150–H155": 1.51, "H155–Mo70": 1.98, "C150–Mo70": 3.17}, "height_of_its_Hf_above_the_undisturbed_layer's_highest_heavy_atom_Å": 0.9, "bonded_neighbours_Å": {"Mo70": "H155 1.98, O116 2.06, O123 2.07, 10 Mo at 2.62 to 3.16", "C150": "H153 1.09, H154 1.09, N151 1.32", "H155": "Mo70 1.98, Mo80 2.02"}, "bader_charges_e": {"Mo70": 0.72, "C150": 0.59, "H155": -0.25}, "work_function_eV": 3.71, "dipole_e_Å": 0.95}, {"state": "the products on the surface", "energy_eV": -0.32, "lengths_Å": {"C150–H155": 3.35, "H155–Mo70": 1.87, "C150–Mo70": 3.74}, "height_of_its_Hf_above_the_undisturbed_layer's_highest_heavy_atom_Å": 2.5, "bonded_neighbours_Å": {"Mo70": "H155 1.87, O116 2.01, O123 2.10, 10 Mo at 2.62 to 3.17", "C150": "H154 1.09, H153 1.09, N151 1.29", "H155": "Mo80 1.85, Mo70 1.87"}, "bader_charges_e": {"Mo70": 0.78, "C150": 0.76, "H155": -0.41}, "work_function_eV": 2.55, "dipole_e_Å": 1.94}], "positions_Å": {"the reaction's top": "Mo70 3.42 5.91 12.74; Mo80 3.10 3.31 12.71; O116 4.49 7.09 14.05; Hf131 4.32 7.38 16.65; C132 6.95 5.63 16.37; N133 6.23 6.71 16.98; C134 6.81 7.02 18.28; H135 6.90 4.69 16.96; H136 8.02 5.86 16.24; H137 6.58 5.42 15.36; H138 7.89 7.20 18.19; H139 6.36 7.93 18.70; H140 6.67 6.21 19.00; C141 3.49 5.70 19.12; N142 3.72 7.03 18.60; C143 3.82 7.94 19.73; H144 4.31 5.39 19.79; H145 3.41 4.96 18.33; H146 2.57 5.65 19.72; H147 4.11 8.94 19.41; H148 2.87 8.01 20.27; H149 4.57 7.59 20.46; C150 3.25 4.86 15.72; N151 2.73 5.98 16.19; C152 1.33 5.98 16.56; H153 4.33 4.80 15.67; H154 2.75 3.90 15.91; H155 3.10 4.64 14.23; H156 1.23 5.73 17.62; H157 0.77 5.26 15.96; H158 0.90 6.96 16.40; C159 5.63 10.01 16.72; N160 4.34 9.39 16.96; C161 3.44 10.36 17.55; H162 6.30 9.30 16.24; H163 6.10 10.33 17.67; H164 5.54 10.88 16.06; H165 2.50 9.90 17.85; H166 3.23 11.18 16.86; H167 3.89 10.80 18.45"}, "notes_on_the_results": {"doubts": ["Its product has a HfC₈H₂₃N₄ with no bond to the face or the layer. Whether that would stay wasn't calculated."]}}, {"sort": "scission of its Hf–NMe₂ bond", "equation": "Hf(NMe₂)₄ → Hf(NMe₂)₃* + NMe₂*", "outcome": "DFT converged a saddle. On the way in between the inhibitors, the potential found no hump that lay above both its own top of the reaction and a level 1.1 eV under the gas.", "doubts": ["Some of these results are doubtful; see the notes after them."], "values": [{"quantity": "energy of the saddle, from the layer and the gas apart", "eV": {"r²SCAN+rVV10": -0.34, "optB88-vdW": -0.3, "rev-vdW-DF2": 0.11}, "agreement": "The slab's 3 methods with dispersion disagree on the sign, and span 0.45 eV, or 132% of r²SCAN+rVV10's value."}, {"quantity": "barrier, from the bound precursor to the saddle", "eV": {"r²SCAN+rVV10": 0.6, "optB88-vdW": 0.78, "rev-vdW-DF2": 0.87}, "agreement": "The slab's 3 methods with dispersion span 0.27 eV, or 45% of r²SCAN+rVV10's value."}, {"quantity": "that top less the same reaction's on the clean face, each from its own reactants apart, in its own cell and at its own best site, which needn't be the same one", "eV": {"r²SCAN+rVV10": 2.86, "optB88-vdW": 2.46, "rev-vdW-DF2": 2.85}, "agreement": "The slab's 3 methods with dispersion agree on the sign, and span 0.40 eV, or 14% of r²SCAN+rVV10's value."}, {"quantity": "reaction energy with all the products on the surface, from the layer and the gas apart", "eV": {"r²SCAN+rVV10": -1.6, "optB88-vdW": -1.58, "rev-vdW-DF2": -1.16}, "agreement": "The slab's 3 methods with dispersion agree on the sign, and span 0.44 eV, or 28% of r²SCAN+rVV10's value."}], "states": [{"state": "the reaction's top", "energy_eV": -0.34, "lengths_Å": {"Hf131–N142": 2.55, "N142–Mo67": 2.29}, "height_of_its_Hf_above_the_undisturbed_layer's_highest_heavy_atom_Å": 0.4, "bonded_neighbours_Å": {"Mo67": "O116 2.15, O98 2.19, N142 2.29, 10 Mo at 2.61 to 3.39, Hf131 3.51", "Hf131": "N133 2.05, N160 2.06, N151 2.07, N142 2.55, O116 2.35, O98 2.40, Mo67 3.51", "N142": "C143 1.47, C141 1.47, Mo67 2.29, Hf131 2.55"}, "bader_charges_e": {"Mo67": 0.74, "Hf131": 2.49, "N142": -1.2}, "work_function_eV": 3.88, "dipole_e_Å": 0.8}, {"state": "the products on the surface", "energy_eV": -1.6, "lengths_Å": {"Hf131–N142": 5.87, "N142–Mo67": 2.26}, "height_of_its_Hf_above_the_undisturbed_layer's_highest_heavy_atom_Å": 0.3, "bonded_neighbours_Å": {"Mo67": "O116 2.08, O98 2.13, N142 2.26, 10 Mo at 2.62 to 3.30", "Hf131": "N160 2.04, N133 2.04, N151 2.04, O95 2.18, O112 2.35, Mo68 3.50", "N142": "C141 1.47, C143 1.47, Mo75 2.17, Mo67 2.26"}, "bader_charges_e": {"Mo67": 0.81, "Hf131": 2.47, "N142": -1.15}, "work_function_eV": 3.74, "dipole_e_Å": 0.92}], "notes_on_the_results": {"doubts": ["Its saddle wasn't followed down to the reactants and the products."]}}, {"sort": "an attack at the O that anchors the inhibitor, with a ligand going to the face's Mo", "equation": "[C₂H₃O]* + Hf(NMe₂)₄ → NMe₂* + [C₂H₃O]Hf(NMe₂)₃*"}], "rates": {"celsius": [150, 250, 350], "gas_pressure_Pa": 10, "log10_collisions_with_a_site_per_second": [4.1, 4.1, 4.0], "the_whole_molecule": {"vibrations": "estimated", "entropy_of_adsorption_J_per_mol_K_at_250_C_and_1_bar": -215, "desorption": {"log10_prefactor_per_second_at_250_C": 19.1, "arrhenius_activation_energy_eV_at_250_C": {"r²SCAN+rVV10": 0.83, "rev-vdW-DF2": 0.65, "optB88-vdW": 0.97}, "log10_rate_constant_per_second": {"r²SCAN+rVV10": [9.2, 11.1, 12.4], "rev-vdW-DF2": [11.3, 12.8, "at once"], "optB88-vdW": [7.6, 9.8, 11.3], "spread": [3.7, 3.0, null]}}, "log10_share_of_sites_taken_if_it_did_not_react": {"r²SCAN+rVV10": [-5.1, -7.0, -8.3], "rev-vdW-DF2": [-7.2, -8.8, -9.8], "optB88-vdW": [-3.4, -5.7, -7.2], "spread": [3.8, 3.1, 2.6]}}, "reactions": [{"equation": "Hf(NMe₂)₄ → C₈H₂₃HfN₄* + H*, by C–H scission", "note": "By r²SCAN+rVV10 at 150 °C its H could return within a second, so its rate holds only if that H is carried off.", "vibrations": "estimated", "over_its_transition_state_from_the_bound_molecule": {"log10_prefactor_per_second_at_250_C": 9.5, "arrhenius_activation_energy_eV_at_250_C": {"r²SCAN+rVV10": 0.73, "rev-vdW-DF2": 0.87, "optB88-vdW": 0.81}, "log10_rate_constant_per_second": {"r²SCAN+rVV10": [0.8, 2.5, 3.6], "rev-vdW-DF2": [-0.8, 1.2, 2.5], "optB88-vdW": [-0.1, 1.8, 3.0], "spread": [1.6, 1.3, 1.1]}}, "log10_reverse_rate_constant_per_second": {"r²SCAN+rVV10": [6.1, 6.9, 7.4], "rev-vdW-DF2": [4.2, 5.3, 6.1], "optB88-vdW": [4.8, 5.8, 6.5], "spread": [1.9, 1.6, 1.3]}, "log10_chance_that_a_colliding_molecule_reacts_before_it_leaves": {"r²SCAN+rVV10": [-8.4, -8.7, -8.8], "rev-vdW-DF2": [-12.1, -11.7, -11.3], "optB88-vdW": [-7.6, -8.0, -8.3], "spread": [4.5, 3.7, 3.0]}, "log10_rate_per_site_per_second_if_it_were_the_only_reaction": {"r²SCAN+rVV10": [-4.3, -4.6, -4.7], "rev-vdW-DF2": [-8.0, -7.6, -7.2], "optB88-vdW": [-3.5, -3.9, -4.2], "spread": [4.5, 3.7, 3.0]}}, {"equation": "Hf(NMe₂)₄ → Hf(NMe₂)₃* + NMe₂*", "note": "By r²SCAN+rVV10 at 350 °C its product mostly falls back, so its rate rests on the assumed further step, and would be higher if that is quicker.", "vibrations": "estimated", "over_its_transition_state_from_the_bound_molecule": {"log10_prefactor_per_second_at_250_C": 7.5, "arrhenius_activation_energy_eV_at_250_C": {"r²SCAN+rVV10": 0.52, "rev-vdW-DF2": 0.79, "optB88-vdW": 0.7}, "log10_rate_constant_per_second": {"r²SCAN+rVV10": [1.3, 2.4, 3.3], "rev-vdW-DF2": [-1.9, -0.1, 1.1], "optB88-vdW": [-0.9, 0.7, 1.8], "spread": [3.2, 2.5, 2.2]}}, "log10_reverse_rate_constant_per_second": {"r²SCAN+rVV10": [-3.9, -0.9, 1.2], "rev-vdW-DF2": [-4.0, -0.9, 1.2], "optB88-vdW": [-4.2, -1.1, 1.0], "spread": [0.3, 0.2, 0.2]}, "log10_rate_of_first_reaching_its_product_per_site_per_second": {"r²SCAN+rVV10": [-3.8, -4.6, -5.1], "rev-vdW-DF2": [-9.1, -8.9, -8.7], "optB88-vdW": [-4.3, -5.0, -5.4], "spread": [5.3, 4.3, 3.6]}, "log10_rate_per_site_per_second_if_it_were_the_only_reaction": {"r²SCAN+rVV10": [-3.8, -4.6, -6.3], "rev-vdW-DF2": [-9.1, -8.9, -9.9], "optB88-vdW": [-4.3, -5.0, -6.5], "spread": [5.3, 4.3, 3.6]}}, {"equation": "[C₂H₃O]* + Hf(NMe₂)₄ → NMe₂* + [C₂H₃O]Hf(NMe₂)₃*, where the inhibitor's group is in square brackets", "note": "By r²SCAN+rVV10 at 150 °C its product mostly falls back, so its rate rests on the assumed further step, and would be higher if that is quicker.", "vibrations": "estimated", "over_its_transition_state_from_the_bound_molecule": {"log10_prefactor_per_second_at_250_C": 7.1, "log10_rate_constant_per_second": {"r²SCAN+rVV10": [-2.0, -0.3, 0.9], "rev-vdW-DF2": [-5.2, -2.9, -1.3], "optB88-vdW": [-3.8, -1.7, -0.3], "spread": [3.2, 2.6, 2.2]}}, "log10_rate_per_site_per_second_if_it_were_the_only_reaction": {"r²SCAN+rVV10": [-12.3, -13.9, -15.1], "rev-vdW-DF2": [-17.2, -17.9, -18.4], "optB88-vdW": [-12.1, -13.8, -15.0], "spread": [5.1, 4.1, 3.4]}}]}}, "on_the_layer_with_one_molecule_missing": {"the_layer_alone": {"room_above_the_roomiest_site_Å": 2.7, "work_function_eV": 4.01, "dipole_e_Å": 0.69}, "binding": {"value": {"quantity": "adsorption energy of the whole precursor, which is negative where it binds", "eV": {"r²SCAN+rVV10": -1.76, "optB88-vdW": -1.66, "rev-vdW-DF2": -1.28}, "agreement": "The slab's 3 methods with dispersion agree on the sign, and span 0.48 eV, or 27% of r²SCAN+rVV10's value."}, "held_by": "bonding of its Hf to an inhibitor's O, bonding of its N to the face's Mo and bonding of its Hf to the face's Mo", "shortest_distances_Å": {"its Hf to an inhibitor's O": 2.25, "its N to the face's Mo": 2.25}, "height_of_its_Hf_above_the_undisturbed_layer's_highest_heavy_atom_Å": 0.2, "bader_charge_of_the_bound_molecule_e": 0.21}, "reactions": [{"sort": "scission of one of its C–H bonds", "equation": "Hf(NMe₂)₄ → C₈H₂₃HfN₄* + H*, by C–H scission"}], "not_searched": ["No further reaction was searched, since in the learned potential the precursor reacts freely with the face itself."], "rates": {"celsius": [150, 250, 350], "gas_pressure_Pa": 10, "log10_collisions_with_a_site_per_second": [4.1, 4.1, 4.0], "the_whole_molecule": {"vibrations": "estimated", "entropy_of_adsorption_J_per_mol_K_at_250_C_and_1_bar": -316, "desorption": {"log10_prefactor_per_second_at_250_C": 24.4, "arrhenius_activation_energy_eV_at_250_C": {"r²SCAN+rVV10": 1.77, "rev-vdW-DF2": 1.29, "optB88-vdW": 1.67}, "log10_rate_constant_per_second": {"r²SCAN+rVV10": [3.3, 7.4, 10.1], "rev-vdW-DF2": [9.0, 12.0, "at once"], "optB88-vdW": [4.5, 8.3, 10.9], "spread": [5.7, 4.6, null]}}, "log10_share_of_sites_taken_if_it_did_not_react": {"r²SCAN+rVV10": [-0.1, -3.3, -6.0], "rev-vdW-DF2": [-4.9, -7.9, -9.9], "optB88-vdW": [-0.5, -4.2, -6.8], "spread": [4.8, 4.6, 3.9]}}, "reactions": [{"equation": "Hf(NMe₂)₄ → C₈H₂₃HfN₄* + H*, by C–H scission"}]}}, "run_times": ["annealing of the layer with the learned potential PET-MAD and D3(BJ), 2 runs (123 to 130 atoms): 388 to 445 s each on 16 vCPUs (AMD EPYC).", "search for the precursor's poses on the layer with the learned potential PET-MAD and D3(BJ), 2 runs (160 to 167 atoms): 909 to 995 s each on 16 vCPUs (AMD EPYC).", "search for the precursor's reaction in the layer with the learned potential PET-MAD and D3(BJ), 4 runs (160 to 167 atoms): 2,697 to 4,811 s each on 16 vCPUs (AMD EPYC, Intel Xeon).", "r²SCAN+rVV10 relaxation of a molecule in the DFT code, with the learned potential PET-MAD choosing the steps (37 atoms): 101 s on 16 vCPUs (AMD EPYC).", "r²SCAN+rVV10 single point of a molecule in the DFT code, with a search for lower electronic states (37 atoms): 54 s on 16 vCPUs (AMD EPYC).", "r²SCAN+rVV10 relaxation, with the learned potential PET-MAD choosing the steps, 16 runs (123 to 167 atoms): 78 to 1,493 s each on 16 vCPUs (AMD EPYC, Intel Xeon).", "anneals by molecular dynamics, and relaxations with a learned potential, and not DFT, 10 runs (160 to 167 atoms): 49 to 171 s each on one shared H100.", "r²SCAN+rVV10 single point, with a search for lower electronic states, 12 runs (123 to 167 atoms): 1,500 to 2,592 s each on 16 vCPUs (AMD EPYC, Intel Xeon).", "r²SCAN+rVV10 search for a saddle in the DFT code, with the learned potential PET-MAD choosing the steps, 6 runs (160 to 167 atoms): 629 to 2,257 s each on 16 vCPUs (AMD EPYC).", "rev-vdW-DF2 single point, with a search for lower electronic states, 12 runs (123 to 167 atoms): 760 to 1,621 s each on 16 vCPUs (AMD EPYC, Intel Xeon).", "optB88-vdW single point, with a search for lower electronic states, 12 runs (123 to 167 atoms): 847 to 1,424 s each on 16 vCPUs (AMD EPYC, Intel Xeon).", "rev-vdW-DF2 single point of a molecule in the DFT code, with a search for lower electronic states (37 atoms): 31 s on 16 vCPUs (AMD EPYC).", "optB88-vdW single point of a molecule in the DFT code, with a search for lower electronic states (37 atoms): 23 s on 16 vCPUs (AMD EPYC)."]}